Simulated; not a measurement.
{"formula": "Hg3AsSe4I", "space_group": "P6_3mc", "property": "electric field gradients and quadrupole couplings", "method": {"name": "r²SCAN+rVV10", "program": "dft", "known_error": "These runs use's own PAW data, which differ from the ground state's."}, "notes": ["The gradients are for atoms at rest. Vzz is the tensor's principal value of largest size. A coupling is the size of eQVzz/h, for the isotope's tabulated quadrupole moment Q (Stone, IAEA, INDC(NDS)-0833, 2021). A site's number counts its element's sites in the structure's order.", "Spin–orbit coupling is left out, which can move the gradients at and beside Hg and I. In our tests it moved some heavy elements' by next to nothing, and Bi's in Bi₂Se₃ by over half.", "We haven't compared a gradient at Hg with measurement, so the known error doesn't cover it.", "The remaining notes are on the crystal's structure and ground state.", "The gap in r²SCAN+rVV10 is typically 20 to 30% too narrow, by our tests.", "With spin–orbit coupling a gap in r²SCAN+rVV10 is usually too narrow, so it needn't be nearer the real one than the gap without."], "caution": "The crystal's structure or ground state is in some doubt; see the notes after the results.", "values": {"sites": {"Hg": {"Vzz_1e21_V_per_m2": 34.2, "asymmetry": 0.44, "Vzz_axis": "at 85° to its shortest bond (to Se)", "isotope": "201Hg", "quadrupole_coupling_size_MHz": 320, "highest_NQR_line_MHz": 165}, "As": {"Vzz_1e21_V_per_m2": -14.4, "asymmetry": 0.0, "isotope": "75As", "quadrupole_coupling_size_MHz": 108, "highest_NQR_line_MHz": 54.1}, "Se1": {"Vzz_1e21_V_per_m2": -6.94, "asymmetry": 0.0}, "Se2": {"Vzz_1e21_V_per_m2": 23.3, "asymmetry": 0.5}, "I": {"Vzz_1e21_V_per_m2": 5.29, "asymmetry": 0.0, "isotope": "127I", "quadrupole_coupling_size_MHz": 88.0, "highest_NQR_line_MHz": 26.4}}}, "structure": {"cell": {"a": 7.75, "c": 9.986}, "sites": [["Hg", "6c", 0.4965, 0.5035, 0], ["As", "2a", 0, 0, 0.011], ["Se", "2b", "1/3", "2/3", 0.1381], ["Se", "6c", 0.1509, 0.8491, 0.3788], ["I", "2b", "1/3", "2/3", 0.7211]], "relaxed_in": "r²SCAN+rVV10", "starting_structure": "a measured one from the Crystallography Open Database"}, "ground_state": {"method": "r²SCAN+rVV10", "program": "dft", "energy_above_hull_meV_per_atom": 0, "magnetic_order": "none"}, "notes_on_the_results": {"notes": ["The remaining notes are on the crystal's structure and ground state.", "The ground state's band edges weren't searched for again with spin–orbit coupling, so its gap with that may be too wide."]}, "run_times": {"this_property": ["r²SCAN+rVV10 single point with electric field gradients (18 atoms, 100 k-points): 68 s on 4 vCPUs (Intel Xeon)."]}}